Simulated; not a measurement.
{"formula": "Mg", "space_group": "P6_3/mmc", "property": "the optical frequencies, with the atoms that move in each", "method": {"name": "lattice dynamics at Γ, starting from the crystal as relaxed in vdW-DF-cx", "program": "VASP 6.6.1", "run_in": "vdW-DF-cx", "as_run": ["VASP calculated the vibrations at Γ from displacements in vdW-DF-cx, for the relaxed crystal."], "in_general": "The harmonic frequencies at the zone centre of the primitive cell are calculated in the ground state's own method and magnetic order, for a metal or an insulator. They leave out the longitudinal shift, anharmonicity and the rest of the zone, so they can't show that a crystal is stable. Against 15 or more crystals' measurements, r²SCAN's and HSE06's highest frequency was typically 2 or 3% off, more if soft. Our DFT code gives the force constants, or VASP the forces on displaced atoms, from which our own scripts take them. The scripts impose the crystal's symmetry and the acoustic sum rule, and find the modes."}, "notes": ["VASP calculated the vibrations at Γ from displacements in vdW-DF-cx, for the relaxed crystal."], "structure": {"cell": {"a": 3.186, "c": 5.228}, "sites": [["Mg", "2c", "1/3", "2/3", 0.25]], "relaxed_in": "vdW-DF-cx", "starting_structure": "a measured one from the Crystallography Open Database"}, "values": {"lowest_optical_vibration_at_Γ_in_cm⁻¹": 125, "highest_vibration_at_Γ_without_the_longitudinal_shift_in_cm⁻¹": 245}, "notes_on_the_results": {"notes": ["Optical vibrations at Γ in cm⁻¹: 125 (×2), 245.", "The root mean square of all the frequencies at Γ, with the three acoustic ones as zero, is 124 cm⁻¹."]}, "run_times": {"this_calculation": ["VASP, vdW-DF-cx forces in one displaced cell for Γ phonons, 2 runs (2 atoms, 5,733 k-points): 58 s to 2.0 min each on 16 vCPUs (AMD EPYC)."]}}